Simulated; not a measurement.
{"film": "TiN", "face": "TiN(100)", "precursor": "Ti(CH3)2Cp2", "co_reactants": ["NH3", "H2"], "abbreviations": {"CpH": "cyclopentadiene, C5H6", "Cp": "cyclopentadienyl, C5H5"}, "about": "A calculated cycle of thermal atomic layer deposition (ALD), in growth on one face of the film itself, so it says nothing of nucleation on another material. Its values are calculated, and use a measurement only where they say so. The precursor and the process may never have been tried, and volatility wasn't calculated. * marks an adsorbed species, (g) a gas and (s) a solid. Formulas show which atoms are joined, and no multiple bonds.", "caveat": "In rev-vdW-DF2's tests of this slab with Cl, CO and an adatom, a finer k-mesh than the energies' moved an energy of adsorption by up to 0.03 eV (1.4%), a wider cell (where the site was the same) by 0.010 eV (0.5%), and more held layers by 0.12 eV (6.2%), where the percentages are of those energies' mean size. Its low work function can bring the program's warning of density in the vacuum, but 7.5 Å more vacuum moved the energies of NH₃, NH₂ and Br by under 0.001 eV (0.1% of their binding). Vibrations are taken on a rigid slab, so by the reduced mass the stretch of a bond to one of its N, other than H's, can be a quarter or more too low.", "series": ["Thermal ALD on TiN(100) with NH3 and then H2, in which the metal's precursor changes", "Thermal ALD on TiN(100) from Ti(CH3)2Cp2, in which the co-reactant changes", "Thermal ALD from Ti(CH3)2Cp2 and NH3 and then H2, in which the film or its face changes"], "conditions": "Ti(CH3)2Cp2 at 10 Pa for 2 s, then NH3 at 100 Pa for 10 s, then H2 at 100 Pa for 10 s, each followed by 5 s in vacuum.", "method": {"slab": "The slab was cut from the crystal at rev-vdW-DF2's lattice (a = 4.230 Å), and is 6.4 Å thick, with its lowest 50% of atoms held and N and Ti outermost. In rev-vdW-DF2 it had the lowest surface energy of 6 endings with the film's own formula, of 6 low-index faces that aren't polar, each in its smallest cell.", "dft": "Plane-wave PAW DFT in our DFT code. Each adsorbed fragment and each step was calculated alone on a slab about 11 to 14 Å wide. Learned potentials proposed poses and paths, and rev-vdW-DF2 gave the structures and the adsorbates' harmonic vibrations. r²SCAN+rVV10, optB88-vdW and RPBE are single points on those. optB88-vdW is close kin to rev-vdW-DF2, so their agreement shows little. RPBE has no dispersion, and can leave a molecule unbound on those structures, which acts as a false barrier to its landing, so its kinetics means little for bulky precursors.", "network": "The steps were listed by rule: the loss of each ligand, the scissions of small fragments, chosen transfers of H and of ligands, and the ways to volatile products. A step outside that list may be faster. A metal complex or silane that any of our cycles doses is taken only in the pose in which it lands, even where a step makes it on the face. Some have a form that is lower by 0.2 to about 2 eV, so such a step can be far too slow. A larger ligand breaks down only by the one or two routes that a rough search with the learned potential PET-MAD found easiest, and takes H in one order. That choice matters: for one Ru precursor, adding other cycles' carbon fragments cut the growth 7 to 600 times, and the precursor's own deposition thousands of times. On a nitride the metal can also take one NH3, or a fragment of it, which may have fewer H as ligands leave. It keeps that while its other ligands leave in one assumed order. The metal and its N then join a nitride as at a kink, bare or with one adsorbed O, or in the further run with one halogen, and nitrides can grow in every run. No N bridges two adsorbed metal atoms, and the slab's own N can be bonded to, but leaves only by way of the solid. An amine or a hydrazine gives the metal N only by breaking on the face. For crowding, species with only N, H and the metal count as a co-reactant's, whichever reactant brought their N.", "rates": "Harmonic transition-state theory, on the adsorbates' own modes less a saddle's lowest, with those under 50 cm⁻¹ raised to that, and ideal gases with their full entropy. There's no tunnelling, and equivalent paths count once. Diffusion and a molecule's landing in its adsorbed state are assumed to have no barrier. An atom joins or leaves a solid, with no barrier, as a bare adatom. On a flat face a lone one usually lies well above the solid, so the last ligand may leave more easily at a real step or island. A metal atom can also do so with one of the face's O, as at a kink, and in a further run with one halogen. Either can give etching, which may or may not be real. Where DFT's layers of a compound film's own elements, or of Al or Zn, gather into islands, atoms also pass straight between those and the solids, which can speed etching as well as growth, though a step's values are a lone adatom's. Other atoms first have to leave theirs.", "simulation": "Our own mean-field rate equations, with 15 sites a nm² and nothing fitted to measurements, ran from the clean face for up to 100 cycles. Residues can go on building up for thousands, so even a growth that isn't marked as still changing may later fall, or stop. By-products never return, one with a metal, Si or B but no C or H leaves no faster than its vapour pressure in that functional allows (where it isn't also a reactant, and the calculated solids and 100 Pa of O2 can make it up; RPBE's is often many powers of ten above the others', and can give false etching), and the face keeps its structure. In a cycle, residues stay on top and block the face, and a solid that their chemical potentials favour is only noted. The precursor was also run by itself, on the steps that all its cycles on this face share, and once more with its metal's carbides, nitrides, oxides and phosphides free to grow and one atomic layer of the film within reach. Any carbon of its own can also become graphite, with no barrier, in a third such run, and in no other. In those three its own O, and its N except on a nitride, are crowded as its other fragments are. No other solid has a surface of its own, so the model can miss the growth of an oxide that ends a real window. The cycles ended sooner only where they repeated exactly, or were very slow to integrate. Any others are marked as still changing if their deposit varied by over 5% plus 0.005 atoms a nm² in the last 30, unless they swing. A swing's mean can depend on the time steps. The metal and each calculated compound of the film's two elements can grow, with no barrier to nucleation or to mixing, though a bare metal atom reaches a compound only through its pure solid, and one atomic layer of the earlier film can react in each cycle, or in the whole of a reactant's run by itself. Many windows rest on that depth. Bare foreign adatoms that are under 1e-20 a site name no solid, unless the face also holds islands of them, or bare carbon chains.", "crowding": "A fragment's binding weakens as in DFT's layers of it, or of one with the same two or more atoms other than H, and steeply beyond the densest, which a small cell can make too sharp for a large ligand. Any other, and NH3, is raised by the layer's spreading pressure times its van der Waals footprint, and if it's volatile by at most its binding. Any attraction in DFT's layers is left out, unless single atoms gather into islands. A gas with a calculated vapour pressure counts as volatile above 1e-4 Pa, a sharp switch that can itself start or stop the growth. Only this cycle's own layers lend their curves, so another cycle on this face may crowd the same fragment differently. A molecule that may lie on top of the layer takes almost no room, so one that evaporates slowly can pile up past a layer. A metal complex's saddle is raised as its reactants are, and any other by the mean of its two sides. There are no hydrogen bonds between unlike species, so NH3 and H2O are hindered too much. In 5678 of our rev-vdW-DF2 calculations of a fragment or a saddle in a layer of another, made after this rule was chosen, the mean rise was 0.52 eV, and 0.80 eV by this rule, whose mean error was 0.50 eV (77% of the rises' mean size). 40% of those layers were of O, CO, Cl or F, and 75% on pure metals. A full layer can jam, since a step's products need their whole size in it, which can give a false lack of growth. Growth can be very sensitive to those sizes: making one residue 7% smaller cut one cycle's a hundredfold, and giving fragments that differ only in H their own sizes, in place of one, moved some onsets by over 200 K, in several functionals alike. The model also assumes that H crowds only H, that bare metal atoms crowd only each other, that a co-reactant's own O, N, halogen, Si, B, Al or Zn species crowd only each other (but for O beside a halide or oxide precursor), and that all the rest crowd each other. In DFT's layers those groups do crowd each other. The assumption stands in for a real layer's defects and for reactions on top of it, so the groups' amounts can add up to more than a real face holds. One further run has a single group. Where a layer was calculated in two cells, and its lone fragment binds more strongly in the wider one than in the narrower, that gain is left out, as is any smaller repulsion."}, "checks_against_measurements": ["This model missed our pass mark against published processes (70% of each outcome right, and temperatures within 50 K, better than guessing their median and 75% in order). So did an earlier version, whose cases guided its changes. It ran at its own doses, on flat faces, and is fitted to no case, but wasn't built blind to any. Growth counted, self-limited or not, at any temperature that the paper tried, unless one foreign solid stayed favoured. The figures are rev-vdW-DF2's. Its new cases are too few for a pass. Of 6 processes that grew the metal, it grew it in 3, but all of those are just old cases with one more dose. In 6 that grew an oxide or a nitride, it grew no metal, but nothing else either. For 7 precursors, its temperatures of decomposition were a mean 219 K from the published ones (42% of the absolute temperature; +162 K with its sign), or 120 K (23%; +40 K) if their carbon can become graphite, against 85 K for guessing their median. Many of the published ones are only upper bounds, and one is disputed. On the old cases, which are no test of the changes, it grew the metal in 19 of the 24 that did (RPBE in 4, and rev-vdW-DF2 in 2 if every adsorbate crowds every other), and wrongly in 3 of the 11 that didn't. It was off by 78 K (16%; +58 K) in 18 lowest reported temperatures of growth, against 47 K for guessing, and by 267 K (50%; +255 K) in 8 of decomposition, or 126 K (24%; +37 K) with graphite, against 86 K. Temperatures outside 50 to 650 °C count as those ends, and without graphite 9 of the 15 precursors didn't decompose below 650 °C. Most of the processes that grew the metal burn the ligands of Ru, Rh or Ir, and none confirms the model's growth from a chloride, or of a silicide or an aluminide.", "The model also missed our pass mark on published processes for Co, Cu, Ni, Pt, W and four nitrides, with no silicide or aluminide among them. They were listed beforehand, but the model was then changed after runs on closely related cycles, and a few weren't calculated. In rev-vdW-DF2 it grew the metal in 13 of 15 that did (7 if every adsorbate crowds every other, and 4 in RPBE), though two of those were only a Cu precursor's own decomposition. The count stayed at 13 until more of nitrogen's steps were added, which made it 14, but that came after these results had been seen, so the gain is no test. It grew the metal in just 2 of 12 more that had been set aside as poorer tests. It grew a conducting nitride in 2 of 10 that did, and only from 450 °C. Of 28 that gave an oxide, another nitride or nothing, it wrongly grew the conductor in 11 (4 with that crowding), and nothing in 14. With O₂ or O₃ as the only co-reactant, all 12 processes of Co, Cu, Ni and W really gave oxides, but it gave the metal in 7. It was off by a mean 122 K (23% of the absolute temperature; +89 K with its sign) in 11 lowest reported temperatures of growth, most of all on the nitrides, against 79 K for guessing their median. In 11 temperatures of decomposition, many only bounds and none on Cu or Ni, it was off by 264 K (51%; +264 K), or 135 K (26%; +84 K) with graphite, against 66 K. Those figures count as 650 °C the 2 that didn't grow below that, and the 7 that didn't decompose (1 with graphite).", "Against the tabulated enthalpies of 26 whole reactions of 12 precursors (halides, carbonyls and RuO₄), for each molecule of precursor, the mean absolute error was 1.57 eV (47% of the mean size) in rev-vdW-DF2, 1.59 (47%) in r²SCAN+rVV10, 1.94 (57%) in optB88-vdW and 1.76 (52%) in RPBE. Every one was too far uphill in every method, so the methods' spread doesn't show this error. VASP repeated three of them in all but RPBE, and was a further 0.05 to 0.36 eV uphill (2% to 13% of the error). In rev-vdW-DF2, 93 differences between them of over 0.3 eV (5.1 on average) were 15% off, and 95% had the right sign. So rev-vdW-DF2 missed our pass mark (0.5 eV and 15%). For 3 that burn two precursors' ligands, the mean absolute error was 5.53 eV (8.9% of the mean size) in rev-vdW-DF2, 4.46 (7.1%) in r²SCAN+rVV10, 5.67 (9.1%) in optB88-vdW and 4.88 (7.8%) in RPBE. So rev-vdW-DF2 missed our pass mark (the same).", "Against 15 barriers of small molecules on Ru, Rh, Ir and NiAl, derived from measurements (three are those of functionals that match molecular beams, one of them RPBE), the mean absolute error was 0.41 eV (46% of the mean size) in rev-vdW-DF2, 0.50 (55%) in r²SCAN+rVV10, 0.35 (39%) in optB88-vdW and 0.16 (18%) in RPBE. On average rev-vdW-DF2 put the 7 from the gas 0.56 eV (77%) too low, the 5 splittings on the surface 0.29 eV (31%) too low and the 3 recombinations 0.28 eV (22%) too high. In rev-vdW-DF2, 29 differences between them of over 0.2 eV (0.87 on average) were 58% off, and 86% had the right sign. So rev-vdW-DF2 missed our pass mark (0.2 eV and 25%, with differences under 50% off and 85% right in sign). RPBE met it. Trends between faces are barely tested. No measured case had a halogen, a precursor or a large ligand, or was on Mo or a silicide.", "Against 9 binding energies of H, O and small molecules on Ru, Rh and Ir, derived from measurements, the mean absolute error was 0.33 eV (29% of the mean size) in rev-vdW-DF2, 0.49 (43%) in r²SCAN+rVV10, 0.33 (29%) in optB88-vdW and 0.29 (25%) in RPBE. In rev-vdW-DF2, all of them were too strong. RPBE's error is mostly that of NH₃ and two alkanes, which it binds too weakly or not at all. In rev-vdW-DF2, 7 differences between them of over 0.2 eV (0.61 on average) were 25% off, and 100% had the right sign. So rev-vdW-DF2 missed our pass mark (0.2 eV and 25%, with differences under 50% off and 85% right in sign). Trends between faces are barely tested. No measured case had a halogen, a precursor or a large ligand, or was on Mo or a compound."], "this_network": {"fragments": 86, "steps": {"with a saddle": 135, "with an estimated top": 11}, "layers": 14}, "how_steps_are_given": "Each functional's list is the reaction energy and the barrier (electronic, in eV), and log10 of the rate constant per second at 200, 300 and 400 °C. All are for the bare face, and count from reactants that lie apart, so crowding changes them. A rate is the constant times each reactant's coverage, and a landing's is for one site at its dose's pressure. The bonds and the prefactor are rev-vdW-DF2's, and the prefactor goes with the electronic barrier at 300 °C. The lists of fastest steps rank only scissions, chosen transfers and desorption, and not additions or most other reverse steps, which may be faster.", "cycle": {"simulation": "rev-vdW-DF2's at 400 °C", "outcome": "self-limited growth", "its last cycle's balance for each Ti atom, to two figures, without traces but with side reactions, which an endless supply of gas can make huge": "Ti(CH3)2Cp2(g) + 1.1 NH3(g) → TiN(s) + 2 CpH(g) + 0.43 H2(g) + 0.05 N2(g) + 1.6 CH3(g) + 0.44 CH4(g)", "route": "One closed route along that cycle's net flows, for one unit of TiN. Others run beside it, so its net reaction needn't be the balance. On balance this route takes up no H2.", "net": {"reaction": "Ti(CH3)2Cp2(g) + NH3(g) → TiN(s) + 2 CpH(g) + CH3(g) + CH4(g)", "electronic energy, and free energy at 200, 300 and 400 °C with each gas at 1 bar, in eV": {"rev-vdW-DF2": [0.03, -1.64, -1.93, -2.22], "r²SCAN+rVV10": [0.06, -1.61, -1.91, -2.19], "optB88-vdW": [-0.01, -1.68, -1.97, -2.26], "RPBE": [-0.19, -1.85, -2.15, -2.43]}, "agreement": "The functionals agree on the sign at 300 °C, where they differ by up to 0.24 eV, or 12% of its mean size."}, "doses": [{"dose": "Ti(CH3)2Cp2", "sum": "Ti(CH3)2Cp2(g) → Ti(cyclo[CCHCHCHCH])(Cp)* + CH3(g) + CH4(g)", "steps": [{"step": "Ti(CH3)2Cp2(g) → Ti(CH3)2Cp2*", "rev-vdW-DF2": [-0.87, 0.0, 3.7, 3.7, 3.7], "r²SCAN+rVV10": [-1.08, 0.0, 3.7, 3.7, 3.7], "optB88-vdW": [-1.05, 0.0, 3.7, 3.7, 3.7], "RPBE": [0.29, 0.29, -4.2, -3.5, -2.9]}, {"step": "Ti(CH3)2Cp2* → Ti(CH3)Cp2* + CH3*", "rev-vdW-DF2": [-0.43, 0.47, 8.4, 9.2, 9.7], "r²SCAN+rVV10": [-0.63, 0.21, 11.1, 11.4, 11.6], "optB88-vdW": [-0.47, 0.4, 9.1, 9.7, 10.2], "RPBE": [0.65, 0.65, 7.2, 8.3, 9.1], "bonds_at_the_saddle": "Ti–C 3.49 Å", "log10_prefactor": 13.3}, {"step": "Ti(CH3)Cp2* → Ti(CH3)(Cp)* + (Cp)*", "rev-vdW-DF2": [-0.07, 0.17, 11.2, 11.6, 11.8], "r²SCAN+rVV10": [-0.16, 0.06, 12.5, 12.6, 12.7], "optB88-vdW": [-0.1, 0.13, 11.7, 11.9, 12.1], "RPBE": [-0.34, 0.02, 12.9, 12.9, 13.0], "bonds_at_the_saddle": "Ti–C 3.02 Å", "log10_prefactor": 13.1}, {"step": "Ti(CH3)(Cp)* → Ti(Cp)* + CH3*", "rev-vdW-DF2": [1.2, 1.25, -0.2, 2.2, 3.8], "r²SCAN+rVV10": [1.05, 1.25, -0.2, 2.2, 3.8], "optB88-vdW": [1.13, 1.19, 0.4, 2.7, 4.3], "RPBE": [0.63, 1.02, 2.3, 4.2, 5.6], "bonds_at_the_saddle": "Ti–C 3.27 Å", "log10_prefactor": 13.2}, {"step": "Ti(Cp)* + (Cp)* → TiCp2*", "note": "Its top is the highest of several saddles.", "rev-vdW-DF2": [-0.36, 0.21, 10.1, 10.4, 10.7], "r²SCAN+rVV10": [-0.19, 0.32, 8.9, 9.5, 9.9], "optB88-vdW": [-0.28, 0.2, 10.2, 10.5, 10.8], "RPBE": [0.03, 0.58, 6.2, 7.2, 8.0], "bonds_at_the_saddle": "Ti–C 3.01 Å", "log10_prefactor": 12.3}, {"step": "TiCp2* → Ti(cyclo[CCHCHCHCH])(Cp)* + H*", "rev-vdW-DF2": [0.33, 0.71, 6.3, 7.5, 8.3], "r²SCAN+rVV10": [0.03, 0.64, 7.1, 8.1, 8.8], "optB88-vdW": [0.23, 0.77, 5.7, 6.9, 7.8], "RPBE": [0.14, 0.68, 6.7, 7.8, 8.5], "bonds_at_the_saddle": "C–H 1.51 Å", "log10_prefactor": 13.7}, {"step": "CH3* + H* → CH4*", "rev-vdW-DF2": [-1.06, 0.39, 7.6, 8.4, 8.9], "r²SCAN+rVV10": [-0.81, 0.62, 5.1, 6.4, 7.2], "optB88-vdW": [-0.94, 0.56, 5.8, 6.9, 7.7], "RPBE": [-1.11, 0.54, 6.0, 7.1, 7.8], "bonds_at_the_saddle": "C–H 1.61 Å", "log10_prefactor": 11.8}, {"step": "CH3* → CH3(g)", "rev-vdW-DF2": [1.82, 1.82, -2.9, 0.2, 2.4], "r²SCAN+rVV10": [1.85, 1.85, -3.3, -0.1, 2.2], "optB88-vdW": [1.88, 1.88, -3.5, -0.2, 2.0], "RPBE": [1.46, 1.46, 0.9, 3.4, 5.2], "log10_prefactor": 16.3}, {"step": "CH4* → CH4(g)", "rev-vdW-DF2": [0.17, 0.17, 11.9, 12.0, 12.1], "r²SCAN+rVV10": [0.23, 0.23, 11.3, 11.5, 11.7], "optB88-vdW": [0.22, 0.22, 11.4, 11.6, 11.7], "RPBE": [-0.11, 0.0, 13.0, 13.1, 13.1], "log10_prefactor": 13.5}]}, {"dose": "NH3", "sum": "Ti(cyclo[CCHCHCHCH])(Cp)* + NH3(g) → TiN(s) + 2 CpH(g)", "steps": [{"step": "NH3(g) → NH3*", "rev-vdW-DF2": [-0.86, 0.0, 5.3, 5.2, 5.2], "r²SCAN+rVV10": [-0.93, 0.0, 5.3, 5.2, 5.2], "optB88-vdW": [-0.89, 0.0, 5.3, 5.2, 5.2], "RPBE": [-0.37, 0.0, 5.3, 5.2, 5.2]}, {"step": "NH3* → NH2* + H*", "rev-vdW-DF2": [0.78, 1.06, 2.4, 4.1, 5.2], "r²SCAN+rVV10": [0.55, 1.03, 2.7, 4.3, 5.4], "optB88-vdW": [0.64, 1.08, 2.1, 3.8, 5.0], "RPBE": [0.67, 1.1, 1.9, 3.7, 4.9], "bonds_at_the_saddle": "N–H 1.51 Å", "log10_prefactor": 13.3}, {"step": "Ti(cyclo[CCHCHCHCH])(Cp)* + H* → TiCp2*", "rev-vdW-DF2": [-0.33, 0.38, 8.6, 9.3, 9.8], "r²SCAN+rVV10": [-0.03, 0.61, 6.2, 7.3, 8.2], "optB88-vdW": [-0.23, 0.54, 6.9, 7.9, 8.7], "RPBE": [-0.14, 0.54, 6.9, 7.9, 8.7], "bonds_at_the_saddle": "C–H 1.51 Å", "log10_prefactor": 12.7}, {"step": "TiCp2* → Ti(Cp)* + (Cp)*", "note": "Its top is the highest of several saddles.", "rev-vdW-DF2": [0.36, 0.57, 8.1, 9.1, 9.8], "r²SCAN+rVV10": [0.19, 0.51, 8.8, 9.6, 10.3], "optB88-vdW": [0.28, 0.48, 9.0, 9.9, 10.5], "RPBE": [-0.03, 0.55, 8.3, 9.3, 10.0], "bonds_at_the_saddle": "Ti–C 3.01 Å", "log10_prefactor": 14.1}, {"step": "Ti(Cp)* + NH2* → Ti(NH2)(Cp)*", "rev-vdW-DF2": [-1.72, 0.14, 10.6, 10.8, 11.0], "r²SCAN+rVV10": [-1.6, 0.16, 10.3, 10.6, 10.8], "optB88-vdW": [-1.67, 0.16, 10.3, 10.6, 10.9], "RPBE": [-1.19, 0.37, 8.1, 8.8, 9.3], "bonds_at_the_saddle": "Ti–N 3.25 Å", "log10_prefactor": 12.0}, {"step": "Ti(NH2)(Cp)* → TiCp(NH)* + H*", "rev-vdW-DF2": [0.64, 1.06, 3.0, 4.7, 5.9], "r²SCAN+rVV10": [0.44, 1.08, 2.8, 4.5, 5.8], "optB88-vdW": [0.54, 1.12, 2.3, 4.1, 5.4], "RPBE": [0.46, 1.08, 2.8, 4.5, 5.8], "bonds_at_the_saddle": "N–H 1.40 Å", "log10_prefactor": 14.0}, {"step": "TiCp(NH)* → TiCpN* + H*", "rev-vdW-DF2": [1.05, 1.05, 2.5, 4.2, 5.5], "r²SCAN+rVV10": [0.9, 1.14, 1.5, 3.4, 4.8], "optB88-vdW": [0.93, 1.07, 2.3, 4.1, 5.4], "RPBE": [0.98, 1.19, 1.0, 3.0, 4.4], "bonds_at_the_saddle": "N–H 1.43 Å", "log10_prefactor": 13.5}, {"step": "TiCpN* → TiN* + (Cp)*", "rev-vdW-DF2": [1.47, 1.58, -3.3, -0.4, 1.6], "r²SCAN+rVV10": [1.69, 1.73, -5.0, -1.8, 0.4], "optB88-vdW": [1.43, 1.55, -3.0, -0.2, 1.8], "RPBE": [1.84, 2.0, -7.8, -4.2, -1.6], "bonds_at_the_saddle": "Ti–C 3.13 Å", "log10_prefactor": 13.4}, {"step": "(Cp)* + H* → CpH*", "times": "2", "rev-vdW-DF2": [0.28, 0.88, 3.3, 5.0, 6.1], "r²SCAN+rVV10": [0.53, 1.11, 0.8, 2.9, 4.4], "optB88-vdW": [0.34, 1.01, 1.9, 3.8, 5.1], "RPBE": [0.14, 0.83, 3.8, 5.4, 6.5], "bonds_at_the_saddle": "C–H 1.39 Å", "log10_prefactor": 12.7}, {"step": "CpH* → CpH(g)", "times": "2", "rev-vdW-DF2": [0.69, 0.69, 9.7, 10.8, 11.5], "r²SCAN+rVV10": [0.83, 0.83, 8.1, 9.5, 10.4], "optB88-vdW": [0.8, 0.8, 8.5, 9.8, 10.7], "RPBE": [-0.31, 0.0, 13.0, 13.1, 13.1], "log10_prefactor": 16.8}, {"step": "TiN* → TiN(s), as at a kink, with no saddle by assumption", "reaction_energy_eV": {"rev-vdW-DF2": -4.02, "r²SCAN+rVV10": -4.18, "optB88-vdW": -3.94, "RPBE": -3.71}}]}]}, "competing_reactions": {"fastest_steps_of_each_reactant_and_ligand": {"Ti(CH3)2Cp2*": [{"step": "Ti(CH3)2Cp2* → Ti(CH3)2Cp2(g)", "rev-vdW-DF2": [0.87, 0.87, 8.6, 10.0, 11.0], "r²SCAN+rVV10": [1.08, 1.08, 6.4, 8.2, 9.5], "optB88-vdW": [1.05, 1.05, 6.7, 8.4, 9.7], "RPBE": [-0.29, 0.0, 13.0, 13.1, 13.1], "log10_prefactor": 17.7}, {"step": "Ti(CH3)2Cp2* → Ti(CH3)Cp2* + CH3*", "values": "as above"}, {"step": "Ti(CH3)2Cp2* + H* → Ti(CH3)Cp2* + CH4*", "rev-vdW-DF2": [-1.48, 0.88, 3.2, 4.9, 6.0], "r²SCAN+rVV10": [-1.44, 0.87, 3.2, 4.9, 6.0], "optB88-vdW": [-1.42, 1.0, 1.9, 3.8, 5.1], "RPBE": [-0.46, 0.91, 2.8, 4.5, 5.7], "bonds_at_the_saddle": "Ti–C 2.75 Å, C–H 1.54 Å", "log10_prefactor": 12.5}], "NH3*": [{"step": "NH3* + NH* → 2 NH2*", "rev-vdW-DF2": [-0.42, 0.0, 13.0, 13.1, 13.1], "r²SCAN+rVV10": [-0.51, 0.0, 13.0, 13.1, 13.1], "optB88-vdW": [-0.43, 0.0, 13.0, 13.1, 13.1], "RPBE": [-0.42, 0.04, 12.9, 12.7, 12.5], "bonds_at_the_saddle": "N–H 1.29 Å, N–H 1.34 Å", "log10_prefactor": 13.1}, {"step": "NH3* + N* → NH2* + NH*", "rev-vdW-DF2": [-0.68, 0.15, 11.6, 11.6, 11.6], "r²SCAN+rVV10": [-0.97, 0.11, 12.0, 12.0, 11.9], "optB88-vdW": [-0.91, 0.16, 11.4, 11.5, 11.5], "RPBE": [-1.06, 0.24, 10.6, 10.8, 11.0], "bonds_at_the_saddle": "N–H 1.23 Å, N–H 1.40 Å", "log10_prefactor": 12.9}, {"step": "NH3* → NH3(g)", "rev-vdW-DF2": [0.86, 0.86, 7.0, 8.4, 9.3], "r²SCAN+rVV10": [0.93, 0.93, 6.2, 7.7, 8.8], "optB88-vdW": [0.89, 0.89, 6.7, 8.1, 9.1], "RPBE": [0.37, 0.37, 12.2, 12.7, 13.0], "log10_prefactor": 15.9}, {"step": "NH3* → NH2* + H*", "values": "as above"}], "H2*": [{"step": "H2* → H2(g)", "rev-vdW-DF2": [0.12, 0.12, 13.0, 13.1, 13.1], "r²SCAN+rVV10": [0.17, 0.17, 12.6, 12.7, 12.8], "optB88-vdW": [0.13, 0.13, 13.0, 13.1, 13.1], "RPBE": [-0.07, 0.0, 13.0, 13.1, 13.1], "log10_prefactor": 14.1}, {"step": "H2* → 2 H*", "rev-vdW-DF2": [0.61, 0.89, 2.6, 4.2, 5.2], "r²SCAN+rVV10": [0.36, 0.85, 3.1, 4.5, 5.5], "optB88-vdW": [0.51, 0.94, 2.0, 3.7, 4.8], "RPBE": [0.54, 0.94, 2.1, 3.7, 4.8], "bonds_at_the_saddle": "H–H 1.19 Å", "log10_prefactor": 11.9}], "CH3*": [{"step": "CH3* → CH3(g)", "values": "as above"}, {"step": "CH3* → CH2* + H*", "rev-vdW-DF2": [1.52, 2.06, -9.0, -5.3, -2.8], "r²SCAN+rVV10": [1.59, 2.33, -11.9, -7.7, -4.8], "optB88-vdW": [1.57, 2.18, -10.3, -6.4, -3.7], "RPBE": [1.81, 2.42, -12.8, -8.5, -5.5], "bonds_at_the_saddle": "C–H 1.82 Å", "log10_prefactor": 12.7}], "(Cp)*": [{"step": "(Cp)* → cyclo[CCHCHCHCH]* + H*", "rev-vdW-DF2": [1.65, 2.11, -9.1, -5.4, -2.8], "r²SCAN+rVV10": [1.47, 2.15, -9.5, -5.7, -3.1], "optB88-vdW": [1.56, 2.19, -9.9, -6.1, -3.4], "RPBE": [1.68, 2.21, -10.1, -6.2, -3.5], "bonds_at_the_saddle": "C–H 1.62 Å", "log10_prefactor": 13.2}, {"step": "(Cp)* → CHCHCHCHCH*", "rev-vdW-DF2": [2.23, 2.43, -12.8, -8.4, -5.3], "r²SCAN+rVV10": [2.11, 2.42, -12.7, -8.3, -5.3], "optB88-vdW": [2.08, 2.4, -12.5, -8.2, -5.1], "RPBE": [2.05, 2.6, -14.6, -9.9, -6.6], "bonds_at_the_saddle": "C–C 2.18 Å", "log10_prefactor": 13.0}]}, "the_precursor_alone": {"about": "One dose and purge of the precursor on the clean face at 400 °C, in rev-vdW-DF2's simulation.", "gases_given_off_less_taken_up_per_nm2": {"CH3(g)": 3.6, "Ti(CH3)2Cp2(g)": -2.4, "CH4(g)": 1.0, "CpH(g)": 0.46, "H2(g)": 0.3}, "left_on_each_nm2": {"Ti(cyclo[CCHCHCHCH])(Cp)*": 2.0, "Ti(CH3)(Cp)*": 0.18, "Ti*": 0.11}, "one_of_its_routes": "Ti(CH3)2Cp2(g) → Ti(cyclo[CCHCHCHCH])(Cp)* + CH3(g) + CH4(g)", "steps": [{"step": "Ti(CH3)2Cp2(g) → Ti(CH3)2Cp2*", "values": "as above"}, {"step": "Ti(CH3)2Cp2* → Ti(CH3)Cp2* + CH3*", "values": "as above"}, {"step": "Ti(CH3)Cp2* → Ti(CH3)(Cp)* + (Cp)*", "values": "as above"}, {"step": "Ti(CH3)(Cp)* → Ti(Cp)* + CH3*", "values": "as above"}, {"step": "Ti(Cp)* + (Cp)* → TiCp2*", "values": "as above"}, {"step": "TiCp2* → Ti(cyclo[CCHCHCHCH])(Cp)* + H*", "values": "as above"}, {"step": "CH3* + H* → CH4*", "values": "as above"}, {"step": "CH3* → CH3(g)", "values": "as above"}, {"step": "CH4* → CH4(g)", "values": "as above"}]}, "by_thermodynamics": {"about": "Each reactant's most favourable overall reaction by itself or with the film, whatever its rate, among the calculated solids and this network's gases, by rev-vdW-DF2's free energy at 300 °C.", "Ti(CH3)2Cp2": {"reaction": "Ti(CH3)2Cp2(g) → TiC(s) + 7 C(s) + 4 CH4(g)", "electronic energy, and free energy at 200, 300 and 400 °C with each gas at 1 bar, in eV": {"rev-vdW-DF2": [-5.44, -7.22, -7.55, -7.87], "r²SCAN+rVV10": [-5.5, -7.28, -7.62, -7.93], "optB88-vdW": [-5.45, -7.22, -7.56, -7.87], "RPBE": [-4.68, -6.46, -6.79, -7.11]}, "agreement": "The functionals agree on the sign at 300 °C, where they differ by up to 0.83 eV, or 11% of its mean size."}, "NH3": {"reaction": "NH3(g) → 3/2 H2(g) + 1/2 N2(g)", "electronic energy, and free energy at 200, 300 and 400 °C with each gas at 1 bar, in eV": {"rev-vdW-DF2": [0.84, -0.01, -0.12, -0.24], "r²SCAN+rVV10": [0.99, 0.14, 0.03, -0.09], "optB88-vdW": [0.77, -0.08, -0.19, -0.31], "RPBE": [0.8, -0.05, -0.16, -0.28]}, "agreement": "The functionals disagree on the sign at 300 °C, where they differ by up to 0.22 eV, or 176% of its mean size."}, "H2": "none"}, "decomposition_in_the_gas": {"method": "Single points in Gaussian bases in our DFT code, on PBE0-D3(BJ) structures, for the single steps that a search with the learned potential OrbMol-v2 found likeliest. Saddles have transition-state theory's rates, and bonds that break without one a ceiling, from rejoining at every collision. The rates are for 10 Pa of the vapour in 100 Pa of N2, and are forward ones alone, so less is lost where the products rejoin. Surfaces, chains and routes of several steps aren't counted, and can be far faster. Against 5 measured rates of silanes' and aluminium alkyls' eliminations at high pressure, the rates were off by a mean factor of 18.1 in ωB97M-V, 19.8 in PBE0-D3(BJ) and 86.0 in r²SCAN-D4. As free-energy barriers, in ωB97M-V, 8 differences between them of over 0.2 eV (0.68 on average) were 29% off, and 100% had the right sign. So ωB97M-V missed our pass mark (tenfold, with differences under 50% off and 85% right in sign). No transition metal's rate was checked, nor the slowing at low pressure. These rates aren't in the simulation.", "Ti(CH3)2Cp2": {"fastest_at_400_°C": "Ti(CH3)2Cp2 → Ti(CH3)Cp2 + CH3", "log10 of a ceiling on the calculated channels' forward rate per second at 200, 300 and 400 °C": {"ωB97M-V": [1.0, 4.1, 6.0], "PBE0-D3(BJ)": [1.0, 4.1, 6.0], "r²SCAN-D4": [0.5, 3.6, 5.8], "ωB97M(2)": [-0.6, 2.1, 4.5], "CCSD(T)": [-0.4, 2.2, 4.4]}}, "NH3": {"fastest_at_400_°C": "NH3 → NH2 + H", "log10 of a ceiling on the calculated channels' forward rate per second at 200, 300 and 400 °C": {"ωB97M-V": [-38.2, -29.6, -23.6], "PBE0-D3(BJ)": [-36.8, -28.6, -22.7], "r²SCAN-D4": [-36.3, -28.1, -22.3], "ωB97M(2)": [-38.4, -29.8, -23.8], "CCSD(T)": [-37.9, -29.4, -23.5]}}, "H2": {"fastest_at_400_°C": "H2 → 2 H", "log10 of a ceiling on the calculated channels' forward rate per second at 200, 300 and 400 °C": {"ωB97M-V": [-39.8, -31.6, -25.8], "PBE0-D3(BJ)": [-38.0, -30.1, -24.5], "r²SCAN-D4": [-39.4, -31.3, -25.6], "ωB97M(2)": [-39.8, -31.6, -25.8], "CCSD(T)": [-40.2, -31.9, -26.1]}}}}, "simulated_growth": {"about": "Simulated every 25 °C. Growth is the metal's atoms a nm² in the last cycle, and counts from 0.15. It's unlimited, as in chemical vapour deposition, if it's over 30 or if a dose of the precursor by itself still deposits over a quarter as much after 200 to 1,900 s of it, on the shared steps, which lack any traps or routes that this cycle's add. That deposit may then still be changing, by tenfold or more. What one reactant deposits otherwise is named at about that share, and etching is a net loss of the metal. Such rates assume an endless supply of gas. Self-limited growth needn't be saturated, since the cycle may clear the residues that stop a reactant by itself. A window is where growth is self-limited, the metal's share of the deposit is within 9 at.% of the film's, the precursor doesn't go on depositing with its residues, and no foreign solid is named. One is named only if it's favoured at the end of every dose (in unlimited growth, of the precursor's), among the elements and the incomplete set of compounds, nearly all binary, that were calculated. The face also has to hold over one atom a nm² of each of its foreign elements, even if only in whole ligands, so a solid may be favoured within a window too. Of several, the one that gains most for each of its atoms is named, though another may be more stable. All four functionals put every checked deposition from a halide, a carbonyl or RuO4 too far uphill, by about half of its enthalpy's mean size, so a lack of growth, or etching, may be false even where they agree.", "doubt": "On a nitride the model has only some of the states through which a real cycle may run, and the metal has to lose its halogens and organic ligands before it joins the film. That can decide the outcome, so a lack of growth may be false. The precursor's carbon has no sink in the model's main runs, so any that stays shuts the face, and limits the growth by assumption. A lack of deposition by the precursor alone, or a window's upper end, is therefore no sign that it's stable. In the other limit, if its carbon can also become graphite with no barrier, which may be too easy, the precursor alone still stops up to 650 °C in rev-vdW-DF2. Other residues, or fragments that don't reach bare C, can still shut the face, so that is no sign of stability either.", "rev-vdW-DF2": {"outcomes": {"50 to 150 °C": "no growth of TiN", "175 to 225 °C": "no growth of TiN, with solid C favoured", "250 °C": "no growth of TiN", "275 to 350 °C": "self-limited growth, with solid C favoured", "375 to 650 °C": "self-limited growth"}, "°C": [100, 150, 200, 250, 300, 350, 400], "Ti in a cycle": [0, 0, 0, 0.071, 0.34, 1.4, 2.3], "N in a cycle": [0, 0, 0, 0.071, 0.34, 1.4, 2.3], "Ti from the precursor alone, with no sink for its carbon": [0, 0, 0, 0, 0, 0, 0], "Ti from the precursor alone, if its residues can form solids, and its carbon graphite, with no barrier": [0, 0, 0, 0, 0, 0, 0], "C left in broken ligands by its first dose": [0, 0, 0.0093, 0.16, 1.5, 6.6, 10], "at_250_°C_where_the_cycles_give_no_growth": {"left_on_each_nm2": {"(Cp)*": 2.4, "TiCpN*": 0.15, "TiCp(NH)*": 0.076}, "most_limiting_step": "TiCp2(NH)* + H* → TiCp(NH)* + CpH*, in the dose and purge of NH3. Its barrier on the bare face is 0.71 eV. Made ten times faster both ways, it raises the growth a few cycles later from 0.071 to 0.17, the most of 18 tried that pile up no residue. Over the last 20 of 200 more cycles the mean growth is 0.22 with that haste, and 0.071 without."}}, "r²SCAN+rVV10": {"outcomes": {"50 to 125 °C": "no growth of TiN", "150 to 225 °C": "no growth of TiN, with solid C favoured", "250 to 300 °C": "no growth of TiN", "325 °C": "self-limited growth, with solid C favoured", "350 to 650 °C": "self-limited growth"}, "°C": [100, 150, 200, 250, 300, 350, 400], "Ti in a cycle": [0, 0, 0, 0.016, 0.11, 0.78, 2.0], "N in a cycle": [0, 0, 0, 0.016, 0.11, 0.78, 2.0], "Ti from the precursor alone, with no sink for its carbon": [0, 0, 0, 0, 0, 0, 0], "Ti from the precursor alone, if its residues can form solids, and its carbon graphite, with no barrier": [0, 0, 0, 0, 0, 0, 0], "C left in broken ligands by its first dose": [0, 0, 0.036, 0.71, 5.5, 12, 12], "at_300_°C_where_the_cycles_give_no_growth": {"left_on_each_nm2": {"(Cp)*": 2.4, "NH*": 0.5, "TiCpN*": 0.25}, "most_limiting_step": "(Cp)* + H* → CpH*, in the dose and purge of NH3. Its barrier on the bare face is 1.11 eV. Made ten times faster both ways, it raises the growth a few cycles later from 0.11 to 0.41, the most of 16 tried that pile up no residue. Over the last 20 of 200 more cycles the mean growth is 0.41 with that haste, and 0.11 without."}}, "optB88-vdW": {"outcomes": {"50 to 150 °C": "no growth of TiN", "175 to 200 °C": "no growth of TiN, with solid C favoured", "225 to 250 °C": "no growth of TiN", "275 to 350 °C": "self-limited growth", "375 °C": "self-limited growth, with solid C favoured", "400 to 650 °C": "self-limited growth"}, "°C": [100, 150, 200, 250, 300, 350, 400], "Ti in a cycle": [0, 0, 0.018, 0.045, 0.49, 1.3, 2.4], "N in a cycle": [0, 0, 0.018, 0.045, 0.49, 1.3, 2.4], "Ti from the precursor alone, with no sink for its carbon": [0, 0, 0, 0, 0, 0, 0], "Ti from the precursor alone, if its residues can form solids, and its carbon graphite, with no barrier": [0, 0, 0, 0, 0, 0, 0], "still_changing_in_the_last_cycle": "225 °C", "C left in broken ligands by its first dose": [0, 0, 0.0065, 0.11, 1.1, 6.2, 11], "at_250_°C_where_the_cycles_give_no_growth": {"left_on_each_nm2": {"(Cp)*": 2.7, "NH*": 0.58}, "most_limiting_step": "TiCp2(NH)* + H* → TiCp(NH)* + CpH*, in the dose and purge of NH3. Its barrier on the bare face is 0.72 eV. Made ten times faster both ways, it raises the growth a few cycles later from 0.045 to 0.42, the most of 19 tried that pile up no residue. Over the last 20 of 200 more cycles the mean growth is 0.43 with that haste, and 0.045 without."}}, "RPBE": {"outcomes": {"50 to 650 °C": "no growth of TiN"}, "°C": [100, 150, 200, 250, 300, 350, 400], "Ti in a cycle": [0, 0, 0, 0, 0, 0, 0], "N in a cycle": [0, 0, 0, 0, 0, 0, 0], "Ti from the precursor alone, with no sink for its carbon": [0, 0, 0, 0, 0, 0, 0], "Ti from the precursor alone, if its residues can form solids, and its carbon graphite, with no barrier": [0, 0, 0, 0, 0, 0, 0], "C left in broken ligands by its first dose": [0, 0, 0, 0, 0, 0, 0], "at_400_°C_where_the_cycles_give_no_growth": {"left_on_each_nm2": {}, "most_limiting_step": "Ti(CH3)2Cp2* → Ti(CH3)Cp2* + CH3*, in the dose and purge of Ti(CH3)2Cp2. Its barrier on the bare face is 0.65 eV. Made ten times faster both ways, it raises the growth a few cycles later from 2.9e-06 to 2.6e-05, the most of 24 tried that pile up no residue. Over the last 20 of 200 more cycles the mean growth is 2.9e-05 with that haste, and 2.9e-06 without."}}, "rev-vdW-DF2, if every adsorbate crowds every other": {"50 to 175 °C": "no growth of TiN", "200 to 275 °C": "no growth of TiN, with solid C favoured", "300 °C": "self-limited growth", "325 to 350 °C": "self-limited growth, with solid C favoured", "375 to 650 °C": "self-limited growth"}}, "one_simulated_cycle": {"about": "Cycle 3 of rev-vdW-DF2's simulation at 400 °C, on each nm². Only the largest amounts are given.", "doses": [{"dose": "Ti(CH3)2Cp2", "gases_given_off_less_taken_up": {"CH3(g)": 3.6, "Ti(CH3)2Cp2(g)": -2.4, "CH4(g)": 1.0, "CpH(g)": 0.46, "H2(g)": 0.3}, "left_after_its_purge": {"Ti(cyclo[CCHCHCHCH])(Cp)*": 2.0, "Ti(CH3)(Cp)*": 0.17, "Ti*": 0.11}, "change_in_solids": {}}, {"dose": "NH3", "gases_given_off_less_taken_up": {"CpH(g)": 3.8, "NH3(g)": -2.5, "H2(g)": 0.9, "N2(g)": 0.12, "Ti(CH3)2Cp2(g)": 0.083, "CH3(g)": 0.0067, "NHNH(g)": 0.0055}, "left_after_its_purge": {"(Cp)*": 0.4}, "change_in_solids": {"TiN(s)": 2.3}}, {"dose": "H2", "gases_given_off_less_taken_up": {"CpH(g)": 0.4, "H2(g)": -0.2}, "left_after_its_purge": {}, "change_in_solids": {}}]}, "simulated_window_up_to_400_°C": {"rev-vdW-DF2": "375 to 400 °C", "r²SCAN+rVV10": "350 to 400 °C", "optB88-vdW": "275 to 350 and 400 °C", "RPBE": "none", "agreement": "The functionals disagree on whether there is one.", "rev-vdW-DF2, if every adsorbate crowds every other": "300 and 375 to 400 °C", "what the precursor's own deposition leaves of each window if its carbon can also become graphite with no barrier": {"rev-vdW-DF2": "375 to 400 °C", "r²SCAN+rVV10": "350 to 400 °C", "optB88-vdW": "275 to 350 and 400 °C"}, "caveat": "Within rev-vdW-DF2's window, a long dose of the precursor by itself favours solid TiC. It might go on decomposing on that solid, which the model can't show, so a real window may end far lower.", "solids_within_a_cycle": "At 400 °C rev-vdW-DF2 favours solid TiC after Ti(CH3)2Cp2, by 1.04 eV an atom; and C after NH3, by 0.15 eV an atom. The model keeps such atoms on top, for another dose to remove, so a real film may be less pure, or that solid.", "self-limited growth, without the window's other conditions": {"rev-vdW-DF2": "275 to 400 °C", "r²SCAN+rVV10": "325 to 400 °C", "optB88-vdW": "275 to 400 °C", "RPBE": "none"}}}